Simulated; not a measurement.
{"formula": "Fe4PdPt5", "space_group": "P4/mmm", "property": "magnetocrystalline anisotropy and orbital moments", "method": {"name": "r²SCAN with spin–orbit coupling, in the projected form, by second variation, summed by tetrahedra", "program": "dft", "known_error": "On 20 ferromagnetic metals in our tests, given their measured structures and orders, it had the measured easy direction for 16 and the anisotropy constant within a factor of two for 10, but another order can reverse its sign. r²SCAN has no unique form for spins that can tilt. On 60 random magnets with small cells, in the DFT code but with smearing, older PAW data and coarser k-meshes, the spin–orbit part in its multicollinear form, which we trust less, differed from the projected form's by a median of 21%, and had the other sign for 6. In the projected form, second variation came within 10% of self-consistent runs for 56 of the 58 of those that had both."}, "notes": ["These values belong to the calculated collinear order, which may well not be the real one, and another order would have others.", "With so heavy an element, second variation can be a third off a self-consistent result.", "The anisotropy is for 0 K, and includes the dipolar energy. We haven't tested the orbital moments against measurements.", "The remaining notes are on the crystal's structure and ground state.", "r²SCAN puts the magnetic metals Cr, Fe and Co too low in energy beside many of their compounds, so one that has been made can seem unstable, most of all where that element is among its competing phases.", "r²SCAN can give a metal moments that are too large, or that the real one lacks, and can choose the wrong order."], "caution": "The crystal's structure or ground state is in some doubt; see the notes after the results.", "structure": {"cell": {"a": 2.736, "c": 18.906}, "sites": [["Fe", "2g", 0, 0, 0.2045], ["Fe", "2g", 0, 0, 0.4017], ["Pd", "1a", 0, 0, 0], ["Pt", "1d", 0.5, 0.5, 0.5], ["Pt", "2h", 0.5, 0.5, 0.1092], ["Pt", "2h", 0.5, 0.5, 0.3035]], "relaxed_in": "r²SCAN", "starting_structure": "a calculated one from the Alexandria database"}, "values": {"anisotropy_constant_MJ_per_m3": 6.96, "anisotropy_energy_meV_per_magnetic_atom": 1.5, "easy_axis": "c", "direction_is_clear_of_the_k_point_error": true, "orbital_moments_μB": {"spins along c": {"Fe1": 0.062, "Fe2": 0.068, "Pt1": 0.076, "Pt2": 0.051, "Pt3": 0.076}, "spins along a": {"Fe1": 0.065, "Fe2": 0.071, "Pt1": 0.087, "Pt2": 0.077, "Pt3": 0.082}}}, "ground_state": {"method": "r²SCAN", "program": "dft", "energy_above_hull_meV_per_atom": 3, "magnetic_order": "antiferromagnetic", "kind_of_order_is_decided_in_this_method": false}, "notes_on_the_results": {"notes": ["In the calculated order, spins are parallel out to 7.44 Å, and opposed in 1/5 of the Fe1–Fe1 pairs at 7.74 Å and in none of the Fe2–Fe2 pairs at 7.74 Å. An element's sites are numbered as they come in the structure. The real crystal's pattern can be another.", "Spin–orbit coupling is added to the collinear state by second variation. In r²SCAN the spin moments within atomic spheres are Fe1 ±3.32, Fe2 ±3.30, Pt1 ±0.42, Pt2 ±0.30, Pt3 ±0.40 μB. The magnetic atoms are taken to be those of Fe1 and Fe2.", "The easy axis is c. Spins at right angles to it, along a, cost 1.54 meV per magnetic atom more, so K = 6.96 MJ/m³, to within about 0.15 from the k-points and how they are summed.", "In meV per magnetic atom, the energy along a less that along c is made of +1.67 from spin–orbit coupling in second variation with smearing, +0.06 from removing the smearing and −0.20 from the dipolar fields between the atoms (without a sample's shape). Half the change in each element's spin–orbit energy is Fe −0.47, Pd −0.11, Pt +2.10. That splits what two elements cause together equally between them, and would add up to the first part if second order were exact.", "Orbital moments are means over a site's atoms, projected on orthogonalised (Löwdin) atomic orbitals, in second variation, and positive where parallel to the atom's spin.", "The dipolar part is summed over the spin density of the run without spin–orbit coupling. It leaves out each atom's field on itself, taking an atom to be all the points that lie nearest to it.", "In its projected form, r²SCAN sees the spin density only along the direction that is being tested, so a tilt of the spins away from that direction has no exchange field.", "The finest k-mesh has 1,568 points. The directions' energies are summed on it by tetrahedra, which have no smearing but converge more slowly with the k-mesh. The density, the spin and orbital moments and the elements' shares have a Gaussian smearing of 0.1 eV. The PAW data and the cutoff, of 627 eV, are the defaults of the DFT code.", "The remaining notes are on the crystal's structure and ground state.", "The magnetic order is undecided, since the lowest states are too close to rank with confidence."]}, "run_times": {"this_property": ["r²SCAN single point (20 atoms, 196 k-points, spin-polarised): 95 s on 8 vCPUs (Intel Xeon).", "NumPy and SciPy, dipolar sum over the spin density: 17 s on 8 vCPUs (Intel Xeon).", "r²SCAN single point with force-theorem magnetic anisotropy, continued from the converged state, 2 runs (20 atoms, 196 k-points, spin-polarised): 6.1 min and 20 min (1,568-point k-mesh for the non-self-consistent bands) on 8 vCPUs (Intel Xeon).", "Together these used 3.7 vCPU-hours."]}}